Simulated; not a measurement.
{"formula": "La3ZnAlSe7", "space_group": "P6_3", "property": "refractive index and optical absorption", "method": {"name": "r²SCAN+rVV10 by independent particles, moved to HSE06's gap, without excitons, local fields, phonons or spin–orbit coupling", "program": "dft", "known_error": "In our tests on 54 crystals with direct gaps over 1.2 eV, it missed the refractive index measured below the gap by 3% on average, while Abbe numbers were about a quarter too high, and absorption near the edge was often only half the measured."}, "notes": ["r²SCAN+rVV10 misplaces the f levels of La, so the transitions from or to them are unreliable.", "The onsets share the error of HSE06's gap. In our tests on 150 semiconductors to which it gave 1 to 4 eV, HSE06 missed the measured gap by 0.3 eV on average, and was up to about 1 eV too narrow in ionic ones.", "Coordinates of k are in the reciprocal axes of the conventional cell.", "The remaining notes are on the crystal's structure and ground state.", "The gap in r²SCAN+rVV10 is typically 20 to 30% too narrow, by our tests."], "caution": "Some of these results are doubtful; see the notes after them.", "values": {"refractive_index_at_long_wavelengths": 2.65, "electronic_permittivity": 7.01, "refractive_index_at_589_nm": 2.85, "refractive_index_at_589_nm_by_polarisation": {"across c": 2.89, "along c": 2.75}, "birefringence_at_long_wavelengths": 0.114, "birefringence_at_589_nm": 0.14, "abbe_number": 10, "onset_of_direct_absorption_at_1_per_μm_eV": 3.08, "onset_above_band_gap_eV": 0.41, "onset_of_direct_absorption_at_10_per_μm_eV": 3.49, "direct_absorption_at_589_nm_per_μm": 0, "efficiency_of_an_ideal_solar_cell_0.5_μm_thick_by_direct_absorption_percent": 3.8}, "structure": {"cell": {"a": 10.617, "c": 6.369}, "sites": [["La", "6c", 0.1443, 0.3745, 0], ["Zn", "2a", 0, 0, 0.0654], ["Al", "2b", "1/3", "2/3", 0.4145], ["Se", "2b", "1/3", "2/3", 0.7841], ["Se", "6c", 0.0959, 0.5754, 0.27], ["Se", "6c", 0.0995, 0.2544, 0.5329]], "relaxed_in": "r²SCAN+rVV10", "starting_structure": "a guess, made by putting other elements into another crystal's structure, and relaxing or resizing it with learned potentials"}, "ground_state": {"method": "r²SCAN+rVV10", "program": "dft", "energy_above_hull_meV_per_atom": 1, "magnetic_order": "none"}, "notes_on_the_results": {"notes": ["Every transition is moved up by 0.47 eV, which makes the least direct gap 2.89 eV, as in HSE06. The band gap in HSE06 is 2.67 eV, and without phonons nothing is absorbed between the two.", "The transition across r²SCAN+rVV10's least direct gap, at a point near k = (0, 0, 0.19), is forbidden or nearly so: its Kane energy 2|p|²/m is under 0.01 eV. The first transition at that point whose mean Kane energy is 1 eV or more lies 0.63 eV higher.", "The polarisations' onsets lie close together: their spread, from where one reaches 1 per μm to where all do, is 0.03 eV.", "Up to 10 eV, the mean ε₂, smoothed by 0.1 eV, has a peak of 11 at 5.9 eV.", "Sunlight (AM1.5G) offers 4.3 mA/cm² above the band gap of 2.67 eV, of which a film 500 nm thick on a mirror, with no reflection at its front, absorbs 1.8 by direct transitions. With only the radiative loss of a perfect absorber with that gap, a film's efficiency would be 3.8%.", "Spin–orbit coupling, which is left out, narrows the least direct gap by 0.16 eV, and may move the onsets by as much. The Abbe number would be lower, with the edge so near to blue light."]}, "run_times": {"this_property": ["HSE06 single point with band energies (24 atoms, 36 k-points, bands at 6 k-points): 83 s on 32 vCPUs (AMD EPYC).", "r²SCAN+rVV10 single point with independent-particle optics (24 atoms, 45 k-points, 344 bands, k·p interpolation between the k-points): 3.6 min on 4 vCPUs (AMD EPYC).", "r²SCAN+rVV10 single point with independent-particle optics (24 atoms, 45 k-points, 1 k-point for the optics, 115 empty bands): 52 s on 16 vCPUs (AMD EPYC).", "Together these used 73 vCPU-minutes."]}}